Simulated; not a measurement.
{"formula": "Ag5Bi", "space_group": "Cmmm", "property": "plasma frequency and Fermi velocity", "method": {"name": "r²SCAN", "program": "The DFT code and BoltzTraP2 26.3.1", "known_error": "In our tests on 28 metals, its plasma frequencies missed the measured ones by 13% in the median and were mostly too high, most of all in the magnets Fe and FeSn, at 1.7 and 2.6 times the measured."}, "notes": ["BoltzTraP2 interpolated the bands from 688 irreducible k-points. The sums over the Fermi surface are at 300 K, without spin–orbit coupling. The plasma frequency is Drude's, unscreened. All electrons are taken to have one mean free path λ, which isn't calculated. Correlations that make electrons heavier are left out."], "values": {"plasma_frequency_eV": 5.98, "rms_fermi_velocity_1e5_m_per_s": 9.93, "resistivity_times_mean_free_path_1e-16_ohm_m2": 14.2, "lowest_plasma_frequency_eV": 5.71, "highest_plasma_frequency_eV": 6.34, "resistivity_times_mean_free_path_along_best_axis_1e-16_ohm_m2": 12.9, "resistivity_times_mean_free_path_along_worst_axis_1e-16_ohm_m2": 15.2}, "structure": {"cell": {"a": 4.253, "b": 12.923, "c": 4.234}, "sites": [["Ag", "2a", 0, 0, 0], ["Ag", "4i", 0, 0.3254, 0], ["Ag", "4j", 0, 0.1737, 0.5], ["Bi", "2c", 0.5, 0, 0.5]], "relaxed_in": "r²SCAN", "starting_structure": "a calculated one from the Alexandria database"}, "ground_state": {"method": "r²SCAN", "program": "dft", "energy_above_hull_meV_per_atom": 73, "magnetic_order": "none"}, "notes_on_the_results": {"notes": ["The plasma frequency is 6.34 eV along a, 5.87 along b and 5.71 along c, with a root mean square of 5.98. On their own k-mesh, these sums have 0.27 states per eV and atom at the Fermi level.", "The resistivity times λ is 12.9 × 10⁻¹⁶ Ω m² along a, 14.8 along b and 15.2 along c, with a harmonic mean of 14.2."]}, "run_times": {"this_property": ["r²SCAN single point with band energies (6 atoms, 378 k-points, bands at 115 k-points): 18 s on 4 vCPUs (AMD EPYC).", "r²SCAN single point with band energies, 4 runs (6 atoms, 378 k-points): from 10 s (bands at 688 k-points) to 12 s (bands at 320 k-points) on 16 vCPUs (AMD EPYC), summing to 43 s.", "BoltzTraP2, band interpolation and Boltzmann transport, 3 runs (6 atoms, 4 bands): from 8 s (688 irreducible k-points) to 9 s (302 irreducible k-points) on 4 vCPUs (AMD EPYC), summing to 26 s.", "Together these used 14 vCPU-minutes."]}}